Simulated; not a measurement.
{"formula": "C9H11CuNO3", "space_group": "P-1", "property": "orbital make-up of the electronic states", "method": {"name": "r²SCAN+rVV10, with Löwdin's projections of the states", "program": "our DFT code", "known_error": "In our tests on 61 crystals, our DFT code and VASP agreed within 0.05 eV on a centre and 1 point on a share nine times in ten, but another choice of orbitals often changes a share by 10 to 60% of itself, and typically moves a centre by 0.1 eV, or by 0.3 for an early metal's d and 0.7 for a metal's p."}, "notes": ["Our DFT code projects the states on free atoms' orbitals, made orthogonal by Löwdin's method, and our own script averages over energy, so counts and shares are approximate.", "A shell's centre is the mean energy of the middle 80% of its filled states, over all its element's atoms, and its marks are the means around their 10% and 90% points. Its count includes its share of the bonds, so a formally empty shell has one too.", "Energies are from the valence-band top, and states are counted down to −12 eV. A shell may have gaps between its marks, so its centre is a mean and needn't be a level. Weight in a distant band can pull a mark far out, and the centre too.", "The shares of the highest filled and the lowest empty state are means over any states that are degenerate with them. Those within 0.3 eV can differ, since a flatter band nearby can outweigh that state.", "The rest of the states lies in shells that aren't named, such as most elements' outer s, or in no orbital, as between the atoms. Most metals' empty p shells aren't projected on, so their neighbours' counts and shares take in part of that weight.", "The remaining notes are on the crystal's structure and ground state.", "r²SCAN binds monovalent Cu in oxides too weakly against divalent Cu and the metal, by about 0.1 eV for each Cu atom in our test against measurement. So it makes Cu₂O unstable against CuO and Cu, though the real one is stable.", "Without a U, the gap in r²SCAN+rVV10 of a compound with moments on an open d shell can be several times too narrow.", "r²SCAN+rVV10 can choose the wrong magnetic order, or give one to a crystal that really has none."], "caution": "Some of these results are doubtful; see the notes after them.", "structure": {"cell": {"a": 7.225, "b": 7.8, "c": 8.513, "alpha": 99.83, "beta": 103.74, "gamma": 95.06}, "sites": [["N", "2i", 0.2164, 0.3669, 0.4823], ["H", "2i", 0.0236, 0.9237, 0.1302], ["H", "2i", 0.1069, 0.8964, 0.8415], ["H", "2i", 0.2095, 0.1814, 0.098], ["H", "2i", 0.2365, 0.5308, 0.7033], ["H", "2i", 0.2249, 0.4799, 0.1217], ["H", "2i", 0.28, 0.8078, 0.596], ["H", "2i", 0.2681, 0.7815, 0.2979], ["H", "2i", 0.3286, 0.1093, 0.2758], ["H", "2i", 0.3042, 0.7271, 0.0041], ["H", "2i", 0.4802, 0.6187, 0.9259], ["H", "2i", 0.4597, 0.8428, 0.9159], ["Cu", "2i", 0.1385, 0.1678, 0.5772], ["C", "2i", 0.0226, 0.0478, 0.2132], ["C", "2i", 0.2035, 0.1703, 0.2228], ["C", "2i", 0.2154, 0.3501, 0.3217], ["C", "2i", 0.2378, 0.5281, 0.576], ["C", "2i", 0.2295, 0.4983, 0.2519], ["C", "2i", 0.2591, 0.6802, 0.5154], ["C", "2i", 0.2523, 0.6646, 0.3489], ["C", "2i", 0.4109, 0.1966, 0.842], ["C", "2i", 0.4509, 0.7422, -0.0099], ["O", "2i", 0.0192, 0.0154, 0.3686], ["O", "2i", 0.2655, 0.2802, 0.8064], ["O", "2i", 0.4396, 0.0702, 0.7441]], "relaxed_in": "r²SCAN+rVV10", "starting_structure": "a measured one from the Crystallography Open Database"}, "values": {"filled_shells": {"N 2p": {"electrons_per_atom": 3.6, "centre_eV": -5.55, "lower_mark_eV": -10.8, "upper_mark_eV": -2.2}, "H 1s": {"electrons_per_atom": 0.7, "centre_eV": -5.89, "lower_mark_eV": -10.0, "upper_mark_eV": -3.1}, "Cu 3d": {"electrons_per_atom": 9.3, "centre_eV": -1.97, "lower_mark_eV": -4.3, "upper_mark_eV": -0.5}, "C 2p": {"electrons_per_atom": 2.7, "centre_eV": -5.55, "lower_mark_eV": -9.6, "upper_mark_eV": -2.2}, "O 2p": {"electrons_per_atom": 4.8, "centre_eV": -3.68, "lower_mark_eV": -7.4, "upper_mark_eV": -0.7}}, "shares_within_0.3_eV_of_the_valence_band_top_percent": {"Cu 3d": 39, "O 2p": 35, "N 2p": 9, "C 2p": 6, "H 1s": 3, "the rest": 8}, "shares_within_0.3_eV_of_the_conduction_band_bottom_percent": {"Cu 3d": 57, "O 2p": 25, "N 2p": 6, "C 2p": 4, "H 1s": 2, "the rest": 6}, "shares_of_the_highest_filled_state_percent": {"Cu 3d": 39, "O 2p": 36, "N 2p": 9, "C 2p": 7, "H 1s": 3, "the rest": 8}, "shares_of_the_lowest_empty_state_percent": {"Cu 3d": 57, "O 2p": 25, "N 2p": 6, "C 2p": 3, "H 1s": 2, "the rest": 6}}, "ground_state": {"method": "r²SCAN+rVV10", "program": "our DFT code", "energy_above_hull_meV_per_atom": 188, "magnetic_order": "antiferromagnetic"}, "notes_on_the_results": {"notes": ["What a shell has below the lowest energy that is counted, as in the 2s bands of N, O and F, is left out, so its count can be short. That limit may run through a band here, so the marks and centres of N 2p and H 1s may depend on it.", "The remaining notes are on the crystal's structure and ground state.", "Its volume ends 8% smaller and its cell's a ends 6% shorter than in the measured structure from which it began. The calculation leaves out thermal and zero-point expansion."]}, "run_times": {"this_property": ["Our DFT code, r²SCAN+rVV10 single point with density of states (50 atoms, 48 k-points, 448-point k-mesh for the density of states, spin-polarised): 9.1 min on 16 vCPUs (AMD EPYC)."]}}